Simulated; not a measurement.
{"formula": "DyZn3", "space_group": "Pnma", "property": "electric field gradients and quadrupole couplings", "method": {"name": "r²SCAN", "program": "our DFT code", "known_error": "In our tests on 74 crystals, 83 quadrupole couplings of various elements lay typically 10% from the measured ones, and within 25% four times in five, though small ones can be far off."}, "notes": ["The gradients are for atoms at rest. Vzz is the tensor's principal value of largest size. A coupling is the size of eQVzz/h, for the isotope's tabulated quadrupole moment Q (Stone, IAEA, INDC(NDS)-0833, 2021). A site's number counts its element's sites in the structure's order.", "In our tests on five metals of lanthanides with 4f in the core, each relaxed in both codes, our DFT code's and VASP's gradients at atoms other than the lanthanide and Pt differed by up to a quarter, and small ones and their asymmetries by more.", "Any hyperfine field from the 4f moments of Dy is left out.", "The remaining notes are on the crystal's structure and ground state.", "Dy is calculated as trivalent, with its 4f electrons held in the core, so their moment and levels are left out. Its PAW file is pslibrary's, regenerated with an added f projector that was set by agreement with VASP."], "caution": "Some of these results are doubtful; see the notes after them.", "structure": {"cell": {"a": 6.628, "b": 4.329, "c": 9.956}, "sites": [["Dy", "4c", 0.2198, 0.25, 0.1606], ["Zn", "4c", 0.0839, 0.25, 0.8534], ["Zn", "4c", 0.2786, 0.25, 0.4558], ["Zn", "4c", 0.4628, 0.25, 0.8944]], "relaxed_in": "r²SCAN", "starting_structure": "a measured one from the Crystallography Open Database"}, "values": {"sites": {"Dy": {"Vzz_1e21_V_per_m2": null}, "Zn1": {"Vzz_1e21_V_per_m2": 3.28, "asymmetry": 0.53, "Vzz_axis": "towards a neighbouring Zn", "isotope": "67Zn", "quadrupole_coupling_size_MHz": 9.69, "highest_NQR_line_MHz": 2.77}, "Zn2": {"Vzz_1e21_V_per_m2": 3.67, "asymmetry": 0.58, "Vzz_axis": "at 83° to its shortest bond (to Zn)", "isotope": "67Zn", "quadrupole_coupling_size_MHz": 10.8, "highest_NQR_line_MHz": 3.07}, "Zn3": {"Vzz_1e21_V_per_m2": -2.85, "asymmetry": 0.93, "Vzz_axis": "at 20° to its shortest bond (to Zn)", "isotope": "67Zn", "quadrupole_coupling_size_MHz": 8.4, "highest_NQR_line_MHz": 2.25}}}, "ground_state": {"method": "r²SCAN", "program": "our DFT code", "energy_above_hull_meV_per_atom": 0, "magnetic_order_without_4f_moments": "none"}, "notes_on_the_results": {"notes": ["In 10²¹ V/m², Vzz comes out as +5.8 (asymmetry 0.20) at Dy. That isn't given as a value, since the 4f electrons are frozen as a round shell, which leaves out their own gradient.", "Where the asymmetry is near 1, Vzz's sign and axis say little."]}, "run_times": {"this_property": ["Our DFT code, r²SCAN single point with electric field gradients, 2 runs (16 atoms): 17 s (324 k-points) and 23 s (660 k-points) on 16 vCPUs (AMD EPYC)."]}}